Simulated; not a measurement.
{"formula": "NaSiBO4", "space_group": "P6_3", "property": "band gap", "method": {"name": "HSE06, without phonons or spin–orbit coupling, but for the values that name the coupling", "program": "dft"}, "notes": ["The remaining notes are on the crystal's structure and ground state.", "A real form can lie above another if it is made at high pressure or temperature. DFT can also misrank two forms, as r²SCAN puts rutile above anatase, and hcp Co above bcc."], "caution": "The crystal's structure or ground state is in some doubt; see the notes after the results.", "values": {"band_gap_eV": 7.47, "gap_type": "direct", "valence_top_at": "Γ", "conduction_bottom_at": "Γ", "least_direct_gap_eV": 7.47, "band_gap_with_spin_orbit_eV": 7.47}, "structure": {"cell": {"a": 8.031, "c": 7.693}, "sites": [["Na", "2a", 0, 0, 0], ["Na", "2b", "1/3", "2/3", 0.0326], ["Na", "2b", "1/3", "2/3", 0.464], ["Si", "6c", 0.0221, 0.339, 0.7187], ["B", "6c", 0.0184, 0.3383, 0.3387], ["O", "6c", 0.0731, 0.5295, 0.2642], ["O", "6c", 0.0933, 0.3677, 0.5184], ["O", "6c", 0.1127, 0.2521, 0.2401], ["O", "6c", 0.1903, 0.7902, 0.8401]], "relaxed_in": "r²SCAN", "starting_structure": "a calculated one from the Materials Project"}, "ground_state": {"method": "r²SCAN", "program": "dft", "energy_above_hull_meV_per_atom": 9, "band_gap_eV": 6.3, "magnetic_order": "none"}, "notes_on_the_results": {"notes": ["Spin–orbit coupling doesn't change the gap in r²SCAN on this structure, and so is taken not to change HSE06's.", "The remaining notes are on the crystal's structure and ground state.", "The crystal lies 9 meV per atom above another structure of this formula, in space group P2_1/c."], "on_the_method": {"known_error": "In our tests on 19 crystals other than halides to which it gave over 6 eV, HSE06 missed the measured gap, mostly an edge of absorption, by 0.65 eV on average, and was usually too narrow."}}, "run_times": {"this_property": ["HSE06 single point with band energies (42 atoms, 3×3×3 k-mesh, bands at 4 k-points): 67 s on 16 vCPUs (AMD EPYC).", "r²SCAN+SOC single point with band energies (42 atoms, 3×3×3 k-mesh, with a search for the band edges over many further k-points): 1.7 min on 16 vCPUs (AMD EPYC).", "Together these used 45 vCPU-minutes.", "Of these, the runs added for a study of the band edges with spin–orbit coupling (methods run: r²SCAN+SOC) used 27 vCPU-minutes.", "A calculation may also rest on runs that weren't added for it."]}}